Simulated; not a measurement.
{"formula": "TiFeRhSi", "space_group": "F-43m", "property": "relaxed structure and formation energy", "method": {"name": "r²SCAN", "program": "dft", "known_error": "On magnetic metals in our tests, it missed measured formation enthalpies by 0.08 eV per atom and volumes by 2% on average. Its competing phases and elements may have used any of our builds. Put on one zero, their energies agreed within 0.13 meV per atom in nine of ten, but about one magnetic run in fifty ended in another state."}, "notes": ["A learned potential took the relaxation's first steps, and DFT finished it. No distortion of lower symmetry was looked for, except any that an order of spins or orbitals brings, so the crystal may be unstable against one.", "The hull is built from a list of measured and predicted phases of these elements, in the same method. Most of those were relaxed by a learned potential and then loosely by DFT, which in a few left the potential's cell as it was.", "In our tests the cohesive energies of 22 transition metals missed by 0.4 eV per atom on average, and a compound carries its elements' errors in proportion.", "The states at the Fermi level are averaged over about 0.1 eV.", "Our list of phases has no other structure of this formula, so none was compared.", "r²SCAN puts the magnetic metals Cr, Fe and Co too low in energy beside many of their compounds, so one that has been made can seem unstable, most of all where that element is among its competing phases. In our tests, the formation energies of CoSb, Co₂P, Zr₂Co, HfCo₂, FeGe, FeSi and Cr₃Si lay about 0.1 to 0.2 eV per atom above measured ones, but those of Pt's alloys with Cr or Fe (CrPt₃, FePt, FePt₃ and Fe₃Pt) lay about as far below.", "r²SCAN can give a metal moments that are too large, or that the real one lacks, and can choose the wrong order."], "caution": "Some of these results are doubtful; see the notes after them.", "values": {"formation_energy_eV_per_atom": -0.707, "energy_above_hull_meV_per_atom": 62, "cohesive_energy_eV_per_atom": 5.57, "band_gap_eV": 0.0, "states_at_fermi_level_per_eV_per_atom": 0.3, "unenhanced_sommerfeld_coefficient_mJ_per_K2_per_mol_of_atoms": 0.71, "density_g_per_cm3": 7.63, "volume_Å3_per_atom": 12.78, "magnetic_order": "antiferromagnetic", "kind_of_order_is_decided_in_this_method": true, "net_moment_μB_per_formula_unit": 0.0, "dimensions_of_bonding": 3, "is_polar": false, "nearest_neighbours_Å": {"Fe–Si": 2.55, "Ti–Fe": 2.55, "Ti–Rh": 2.55}, "neighbours": {"Ti": "4 Fe at 2.55 Å, 4 Rh at 2.55 Å and 6 Si at 2.95 Å", "Fe": "4 Si at 2.55 Å, 4 Ti at 2.55 Å and 6 Rh at 2.95 Å", "Rh": "4 Ti at 2.55 Å, 4 Si at 2.55 Å and 6 Fe at 2.95 Å", "Si": "4 Fe at 2.55 Å, 4 Rh at 2.55 Å and 6 Ti at 2.95 Å"}, "lowest_mixture_of_other_formulas": [{"formula": "TiRhSi", "space_group": "Pnma", "share_of_atoms": 0.75, "formation_energy_eV_per_atom": -1.026, "structure_is_from": "the Materials Project"}, {"formula": "Fe", "share_of_atoms": 0.25}], "energy_above_that_mixture_meV_per_atom": 62}, "structure": {"cell": {"a": 5.891}, "sites": [["Ti", "4a", 0, 0, 0], ["Fe", "4c", 0.25, 0.25, 0.25], ["Rh", "4d", 0.75, 0.75, 0.75], ["Si", "4b", 0.5, 0.5, 0.5]], "relaxed_in": "r²SCAN", "before_relaxation": {"source": "a calculated one from the Open Quantum Materials Database", "space_group": "F-43m", "cell": {"a": 5.9}, "sites": [["Ti", "4a", 0, 0, 0], ["Fe", "4c", 0.25, 0.25, 0.25], ["Rh", "4d", 0.75, 0.75, 0.75], ["Si", "4b", 0.5, 0.5, 0.5]]}}, "notes_on_the_results": {"notes": ["The formation energy is relative to ω-Ti (lower in r²SCAN than its usual form), ferromagnetic bcc Fe, fcc Rh and diamond Si.", "In its magnetic order, a distortion strains the crystal by up to 0.2%, which is averaged out in the structure that is given."]}, "run_times": {"relaxation_and_ground_state": ["The learned potential PET-OMat, first guess at the structure, which DFT may not use (4 atoms): 15 s on 4 vCPUs (AMD EPYC).", "r²SCAN single point, 9 runs: from 3 s (4 atoms, 6×6×6 k-mesh, spin-polarised) to 34 s (8 atoms, 864 k-points, spin-polarised) on 4 vCPUs, summing to 1.9 min.", "r²SCAN single point (16 atoms, 256 k-points, spin-polarised, light settings): 10 s on 16 vCPUs (AMD EPYC).", "r²SCAN relaxation (4 atoms, 9×9×9 k-mesh, spin-polarised, 4 steps): 6 s on 4 vCPUs (AMD EPYC).", "r²SCAN relaxation, 3 runs (spin-polarised): from 6 s (4 atoms, 16×16×16 k-mesh, 4 steps) to 14 s (16 atoms, 200 k-points, 6 steps) on 16 vCPUs (AMD EPYC), summing to 30 s.", "r²SCAN single point, 2 runs (4 atoms, spin-polarised, light settings): 7 s (9×9×9 k-mesh) and 14 s (1,024 k-points) on 4 vCPUs.", "r²SCAN single point with band energies (8 atoms, 864 k-points, bands at 207 k-points, spin-polarised): 35 s on 16 vCPUs (Intel Xeon).", "Together these used 31 vCPU-minutes."]}}